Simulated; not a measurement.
{"formula": "SrCu2Si", "space_group": "R-3m", "property": "surface energy and work function", "of": {"face": "(1 0 -1 1)", "terminations": ["Sr, with Cu at 0.66 Å beneath it as cut", "Cu, with Si at 1.08 Å beneath it as cut"]}, "method": {"name": "r²SCAN on a slab", "program": "dft", "known_error": "In our r²SCAN tests, work functions were 0.2 eV too low on average and up to 0.7 (37 faces of 16 crystals), and five elements' mean surface energies within 21% of measurement; compounds' are untested."}, "notes": ["The surface stress is rough: in our test on one face of a metal, it went from 0.8 to 1.9 N/m with the mesh and the thickness.", "The cut breaks 17.9 Sr–Cu (3.00 to 3.30 Å), 13.4 Sr–Si (3.56 Å), 8.9 Cu–Cu (2.49 Å) and 8.9 Cu–Si (2.41 Å) bonds per nm², for the two new faces together.", "The slab's two sides differ, so its energy and stress are their means, and any pair of numbers is in the order of the terminations.", "The slab is bare and stoichiometric. A learned potential (PET-OMat) chose its cut and starting positions, from which r²SCAN relaxed it, with its middle held. A reconstruction may have been missed, and no other thickness was tried."], "structure": {"cell": {"a": 4.131, "c": 15.863}, "sites": [["Sr", "3a", 0, 0, 0], ["Cu", "6c", 0, 0, 0.1894], ["Si", "3b", 0, 0, 0.5]], "relaxed_in": "r²SCAN", "starting_structure": "a calculated one from the Alexandria database", "slab": {"atoms": 16, "thickness_A": 14.0, "surface_cell": {"a": 4.13, "b": 5.8, "gamma": 110.9}}}, "values": {"mean_surface_energy_J_per_m2": 1.28, "work_function_eV": [2.4, 3.93], "mean_tensile_surface_stress_averaged_over_directions_N_per_m": 0.3, "outer_atoms_move_out_from_slab_middle_A": [{"Sr": -0.1}, {"Cu": -0.07}]}, "ground_state": {"method": "r²SCAN", "program": "dft", "energy_above_hull_meV_per_atom": 6, "magnetic_order": "none"}, "notes_on_the_results": {"notes": ["Another cut of this face gives 1.2 J/m².", "Another cut of this face gives 1.28 J/m²."]}, "run_times": {"this_property": ["The learned potential PET-OMat, first guess at the structure, which DFT may not use (4 atoms): 7 s on 4 vCPUs (AMD EPYC).", "The learned potential PET-OMat, screening and relaxations of candidate slabs, 3 runs (at most 112 atoms): from 28 s (1 face) to 2.5 min (13 faces) on 16 vCPUs (AMD EPYC), summing to 3.5 min.", "r²SCAN relaxation in a fixed cell, 6 runs (cell with vacuum): from 11 s (12 atoms, 81 k-points, 5 steps) to 63 s (32 atoms, 35 k-points, 5 steps) on 16 vCPUs, summing to 3.9 min.", "r²SCAN single point, 4 runs: from 30 s (12 atoms, 196 k-points, cell with vacuum) to 76 s (4 atoms, 3,724 k-points) on 4 vCPUs (Intel Xeon), summing to 3.5 min.", "r²SCAN single point, 8 runs: from 19 s (8 atoms, 1,330 k-points) to 57 s (32 atoms, 70 k-points, cell with vacuum) on 16 vCPUs (AMD EPYC), summing to 4.9 min.", "Together these used 3.5 vCPU-hours.", "These runs were for 6 cuts of its faces together."]}}